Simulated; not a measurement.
{"formula": "Tl2GeO3", "space_group": "Cmc2_1", "property": "band gap", "method": {"name": "HSE06, without phonons or spin–orbit coupling, but for the values that name the coupling", "program": "dft", "known_error": "In our tests on 150 semiconductors to which it gave 1 to 4 eV, HSE06 missed the measured gap by 0.3 eV on average, and was up to about 1 eV too narrow in ionic ones."}, "notes": ["HSE06's band edges were sought on its k-mesh, at points where the ground state's bands lie at or near their edges, and where its own levels pointed to a narrower gap. So a place that symmetry doesn't fix is usually taken from those bands, and is only rough.", "The change that spin–orbit coupling makes to the gap is from HSE06 made self-consistent with it.", "In our tests on 16 gaps under 4 eV, HSE06 with the coupling was 0.2 eV narrower than measured on average, and it can be 1 eV narrower in an ionic crystal.", "Coordinates of k are in the reciprocal axes of the conventional cell."], "values": {"band_gap_eV": 3.28, "gap_type": "indirect", "valence_top_at": "near k = (0, 0, 0.4)", "conduction_bottom_at": "Γ", "least_direct_gap_eV": 3.57, "least_direct_gap_at": "Γ", "band_gap_with_spin_orbit_eV": 3.15, "least_direct_gap_with_spin_orbit_eV": 3.44}, "structure": {"cell": {"a": 15.746, "b": 5.45, "c": 4.971}, "sites": [["Tl", "8b", 0.1617, 0.2326, 0], ["Ge", "4a", 0, 0.3117, 0.4709], ["O", "4a", 0, 0.3814, 0.1136], ["O", "8b", 0.0971, 0.1826, 0.542]], "relaxed_in": "r²SCAN+rVV10", "starting_structure": "a calculated one from the Alexandria database"}, "ground_state": {"method": "r²SCAN+rVV10", "program": "dft", "energy_above_hull_meV_per_atom": 5, "band_gap_eV": 2.75, "band_gap_with_spin_orbit_eV": 2.62, "magnetic_order": "none"}, "run_times": {"this_property": ["HSE06 single point with band energies, 2 runs (12 atoms): 14 s (24 k-points, bands at 2 k-points) and 25 s (60 k-points, bands at 6 k-points) on 16 vCPUs (AMD EPYC).", "HSE06+SOC single point with band energies (12 atoms, 24 k-points, bands at 2 k-points): 86 s on 16 vCPUs (AMD EPYC).", "Together these used 33 vCPU-minutes."]}}